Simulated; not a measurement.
{"formula": "InGa3O6", "space_group": "P-1", "property": "Bader charges", "method": {"name": "r²SCAN, with Bader's analysis of the density", "program": "our DFT code", "known_error": "In our tests on over 100 crystals, our DFT code's and VASP's mean charges of an element differed by 0.01 e in the median, and by about 0.3 e at most, in perchlorates, where our DFT code's match a calculation with all the electrons."}, "notes": ["Sites are numbered by element in the order of the structure's list, and are given only where an element's atoms differ by 0.05 e or more.", "A Bader charge is not an oxidation state: in a salt it's usually smaller, and in an alloy it also counts how the atoms share the space.", "Our own script averages the atoms' charges, and gives any maximum of the density on a bond between two like atoms of a non-metal or metalloid to those atoms.", "The remaining notes are on the crystal's structure and ground state.", "The gap in r²SCAN is typically 20 to 30% too narrow, by our tests."], "structure": {"cell": {"a": 6.289, "b": 6.498, "c": 6.677, "alpha": 72, "beta": 61.95, "gamma": 75.79}, "sites": [["In", "2i", 0.0768, 0.3118, 0.195], ["Ga", "2i", 0.1081, 0.1729, 0.7089], ["Ga", "2i", 0.4052, 0.8117, 0.2941], ["Ga", "2i", 0.4222, 0.6883, 0.8169], ["O", "2i", 0.0628, 0.6664, 0.0614], ["O", "2i", 0.1295, 0.9665, 0.2635], ["O", "2i", 0.2392, 0.3233, 0.4042], ["O", "2i", 0.3013, 0.6778, 0.6035], ["O", "2i", 0.3683, 0.0101, 0.7688], ["O", "2i", 0.4555, 0.3527, 0.9321]], "relaxed_in": "r²SCAN", "starting_structure": "an ordered model of a disordered alloy, made by putting other elements into a structure from the Materials Project or the Crystallography Open Database and relaxing it with the learned potential PET-OMat"}, "values": {"mean_charges_e": {"In": 1.99, "Ga": 1.97, "O": -1.32}, "charges_of_unlike_sites_e": {"Ga1": 1.94, "Ga2": 1.95, "Ga3": 2.02}, "mean_basin_volumes_Å3": {"In": 11.3, "Ga": 8.2, "O": 13.0}}, "ground_state": {"method": "r²SCAN", "program": "our DFT code", "energy_above_hull_meV_per_atom": 12, "magnetic_order": "none"}, "run_times": {"this_property": ["Our DFT code, r²SCAN single point with Bader charges (20 atoms, 180 k-points): 16 s on 16 vCPUs (AMD EPYC)."]}}